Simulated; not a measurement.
{"formula": "AgPd2O4", "space_group": "C2/m", "property": "band gap", "method": {"name": "HSE06, without phonons or spin–orbit coupling", "program": "The DFT code, with its own PAW data", "known_error": "We have no test on such magnets, and in our tests on 44 magnetic insulators of 3d metals HSE06 missed the measured gap by 0.7 eV on average."}, "notes": ["The remaining notes are on the crystal's structure and ground state.", "Without a U, r²SCAN can turn an insulating oxide or halide with moments into a metal.", "r²SCAN can give a metal moments that are too large, or that the real one lacks, and can choose the wrong order."], "caution": "Some of these results are doubtful; see the notes after them.", "values": {"band_gap_eV": 0.28, "gap_type": null, "least_direct_gap_eV": null, "sizes_of_the_largest_moments_within_atomic_spheres_μB": {"Pd": 0.56, "O": 0.18}}, "structure": {"cell": {"a": 12.267, "b": 3.066, "c": 5.449, "beta": 68.51}, "sites": [["Ag", "2b", 0, 0.5, 0], ["Pd", "4i", 0.2565, 0, 0.7488], ["O", "4i", 0.1582, 0, 0.1516], ["O", "4i", 0.3356, 0, 0.3339]], "relaxed_in": "r²SCAN", "starting_structure": "a calculated one from the Alexandria database"}, "ground_state": {"method": "r²SCAN", "program": "dft", "energy_above_hull_meV_per_atom": 123, "band_gap_eV": 0.0, "magnetic_order": "antiferromagnetic"}, "notes_on_the_results": {"notes": ["The band edges were sought over the whole zone, but the least direct gap wasn't.", "HSE06's state is the lowest that the DFT code found in a search among other orbitals, spin states and valences, in the ground state's cell and magnetic order.", "It lies 11 meV per atom below the state that HSE06 reaches without a search, which has no gap.", "Atoms of Pd whose moments are alike in size in r²SCAN, at about 0.25 μB, have from 0.06 to 0.56 μB in it.", "Its electrons have less symmetry than the structure, which wasn't relaxed in that state.", "A distortion would probably widen the gap.", "The search can miss a lower state, and doesn't try orders of the charges or orbitals that need a larger cell.", "The gap is from a k-mesh of 90 points, and changes by under 1% on one of 252.", "HSE06 can hold up moments and open a false gap in a compound of a 4d or 5d metal that is really a metal, as many ruthenates and molybdates are.", "The remaining notes are on the crystal's structure and ground state.", "The crystal's relaxation moved far from the starting structure."]}, "run_times": {"this_property": ["HSE06 single point (14 atoms, 90 k-points, spin-polarised): 77 s on 16 vCPUs (Intel Xeon).", "HSE06 search for a lower state of the electrons (14 atoms, 90 k-points, spin-polarised): 19 min on 16 vCPUs (Intel Xeon).", "HSE06 single point with a search for the band edges (14 atoms, 90 k-points, spin-polarised): 54 s on 16 vCPUs (Intel Xeon).", "HSE06 single point with a search for the band edges, on a denser k-mesh (14 atoms, 252 k-points, spin-polarised): 2.3 min on 16 vCPUs (Intel Xeon).", "Together these used 6.3 vCPU-hours."]}}